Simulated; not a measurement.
{"formula": "LaTaN2", "space_group": "Pnma", "property": "optical response and colour of a metal", "method": {"name": "r²SCAN", "program": "dft", "known_error": "In our tests on 21 metals, its reflectance near 633 nm missed the measured one by 4 percentage points in the median, but by 19 to 28 in copper, TiN and AuAl₂, and in an earlier test by 38 in VN."}, "notes": ["The spectrum is that of independent particles, without local fields or spin–orbit coupling. The free electrons' damping isn't calculated, but taken as 0.1 eV. The transitions between bands are smeared by 0.1 eV, and their lifetimes, which would smooth peaks and dips, are left out.", "A reflectance is a flat surface's at normal incidence, and the colour is that of its mirror reflection in daylight. They and ε are means over polarisations. The film is free-standing and has that mean ε, and the sunlight is AM1.5G. The sphere is far smaller than the wavelength, and a value for a range is a mean over photon energy.", "r²SCAN misplaces the f levels of La, so the transitions from or to them are unreliable.", "The lowest plasmon is taken as the first energy at which ε₁ rises through zero with an ε₂ under 2, or under 5 if that zero is sharp. The strongest peak of energy loss can lie far higher."], "structure": {"cell": {"a": 5.915, "b": 3.416, "c": 11.077}, "sites": [["La", "4c", 0.0785, 0.25, 0.1346], ["Ta", "4c", 0.4254, 0.25, 0.8873], ["N", "4c", 0.1691, 0.25, 0.7532], ["N", "4c", 0.2072, 0.25, 0.4834]], "relaxed_in": "r²SCAN", "starting_structure": "a calculated one from the Alexandria database"}, "values": {"unscreened_plasma_energy_of_free_electrons_eV": 3.09, "least_unscreened_plasma_energy_over_polarisations_eV": 2.54, "polarisation_of_plasmon_and_onset": "along c", "lowest_plasmon_eV": 2.85, "interband_onset_eV": null, "width_of_clear_window_above_plasmon_eV": 0.0, "reflectance_percent": {"450 nm": 34, "550 nm": 39, "633 nm": 43, "650 nm": 45}, "permittivity_at_633_nm": {"ε1": 0.16, "ε2": 11}, "interband_ε2": {"0.5 eV": 55, "0.75 eV": 36, "1 eV": 23, "1.25 eV": 19, "1.5 eV": 17, "2 eV": 10, "3 eV": 7.7, "5 eV": 6.4}, "colour_CIELAB": {"L*": 70, "a*": 0, "b*": 7, "C*": 7}, "sunlight_absorbed_by_an_opaque_piece_percent": 51, "daylight_through_a_10_nm_film_percent": 42, "width_of_hyperbolic_range_eV": 0.0, "absorption_of_a_small_sphere_in_water_um2_per_um3": {"400 to 700 nm": 21, "700 to 1350 nm": 7.2}, "mean_interband_ε2_from_800_to_2500_nm": 28}, "ground_state": {"method": "r²SCAN", "program": "dft", "energy_above_hull_meV_per_atom": 54, "magnetic_order": "none"}, "notes_on_the_results": {"notes": ["The free electrons' plasma energy is 3.09 eV (2.5 along a, 3.1 along b and 3.6 along c). The plasmon is given for light polarised along c, where the crystal conducts best. With the transitions between bands, the lowest plasmon lies at 2.85 eV, where that polarisation's ε₁ rises through zero and ε₂, with the free electrons' part, is 4.1. With such a loss a zero counts only if its width is under a fifth of its energy, and this one's width is 0.49 eV. By axis, the lowest plasmons are: none under 8 eV (a zero at 0.94 eV is too damped) along a, none under 8 eV (a zero at 0.91 eV is too damped) along b and 2.85 eV along c.", "Up to 8 eV, the mean ε₂ of the transitions between bands has a local peak of 8.2 at 3.2 eV. For light polarised along c, the ε₂ of the transitions between bands is already over 1 at 0.3 eV, the lowest energy that is looked at, so no onset is given. It is over 1 at the plasmon, so no clear window, in which it would stay under 1, opens there.", "At 633 nm, by axis, ε is 0.90 + 11i along a, 2.6 + 9.0i along b and −3.0 + 11i along c. Depending on the polarisation, it reflects 43% along a, 36% along b and 51% along c, a contrast of 15 points.", "Between 0.5 and 5 eV, a small sphere of it in water absorbs with its most prominent peak at 2.72 eV, where its cross-section for each volume is 32 μm² per μm³ and ε is −2.4 + 4.6i for the polarisation that absorbs most. The sphere's plasmon needs ε₁ near −3.5 and a small ε₂.", "From 0.92 eV to 2.84 eV, ε₁ is negative for one polarisation and positive for another. But to count as hyperbolic it has to be larger in size than ε₂ in both, and no such range is 0.05 eV wide. Within that stretch it comes nearest at 2.64 eV, where ε is 4.8 + 6.5i along a, 3.0 + 8.5i along b and −4.0 + 5.8i along c."]}, "run_times": {"this_property": ["r²SCAN single point with independent-particle optics (16 atoms, 270 k-points, 135-point k-mesh for the optics, 208 bands, k·p interpolation between the k-points): 2.5 min on 4 vCPUs (AMD EPYC)."]}}